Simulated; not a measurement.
{"formula": "NbVO4", "space_group": "P2/c", "property": "Bader charges", "method": {"name": "r²SCAN+U (U = 1 eV on V), with Bader's analysis of the density", "program": "our DFT code", "known_error": "In our tests on over 100 crystals, our DFT code's and VASP's mean charges of an element differed by 0.01 e in the median, and by about 0.3 e at most, in perchlorates, where our DFT code's match a calculation with all the electrons."}, "notes": ["A Bader charge is not an oxidation state: in a salt it's usually smaller, and in an alloy it also counts how the atoms share the space.", "Our own script averages the atoms' charges, and gives any maximum of the density on a bond between two like atoms of a non-metal or metalloid to those atoms.", "The remaining notes are on the crystal's structure and ground state.", "In our tests on oxides, the gap in r²SCAN with a U missed measured ones by 0.5 eV on average, and was about as often too wide as too narrow.", "r²SCAN+U can choose the wrong magnetic order, or give one to a crystal that really has none."], "values": {"mean_charges_e": {"Nb": 2.87, "V": 2.01, "O": -1.22}, "mean_basin_volumes_Å3": {"Nb": 9.1, "V": 7.9, "O": 12.1}}, "structure": {"cell": {"a": 4.655, "b": 5.588, "c": 5.044, "beta": 91.82}, "sites": [["Nb", "2e", 0, 0.1814, 0.25], ["V", "2f", 0.5, 0.6566, 0.25], ["O", "4g", 0.2245, 0.1164, 0.5816], ["O", "4g", 0.2696, 0.3831, 0.0891]], "relaxed_in": "r²SCAN+U (U = 1 eV on V)", "starting_structure": "a calculated one from the Open Quantum Materials Database"}, "ground_state": {"method": "r²SCAN+U", "program": "our DFT code", "energy_above_hull_meV_per_atom": 0, "magnetic_order": "antiferromagnetic"}, "run_times": {"this_property": ["Our DFT code, r²SCAN+U single point with Bader charges (24 atoms, 150 k-points, spin-polarised): 32 s on 16 vCPUs (AMD EPYC)."]}}